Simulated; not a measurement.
{"formula": "AgHg2O2(NO3)", "space_group": "Pnma", "property": "one free layer's structure and bands, and the energy to peel it off the crystal", "method": {"name": "r²SCAN+rVV10, with HSE06 for the gap that is marked so", "program": "dft", "known_error": "In our tests its exfoliation energies lay within the wide scatter of measurements for three crystals and 35% under the one measurement for a fourth, the gaps of 11 monolayers were on average a fifth narrower than tunnelling spectra give on a substrate (which itself narrows them), and the ionisation energies of three dichalcogenides were within 0.15 eV of the usual values on a substrate, so that with the narrow gaps their affinities came out 0.4 to 0.6 eV too large, while wide-gap BN's ionisation energy was 1.5 eV too small. Those tests were all without HSE06."}, "notes": ["Energies are for each Å² that the layer has in the crystal.", "X lies along the layer's a, and Y along its b.", "The layer's other figures leave out spin–orbit coupling.", "The layer was relaxed with about 14 Å of vacuum between its images, keeping its symmetry, and wasn't tested for distortions or unstable vibrations. Its cell is converged to about 0.3% by its stress, with any steps made between relaxations in fixed cells.", "The space group and the ground state are the bulk crystal's, as are the sizes of the errors in the later notes, though their warnings about the method hold for the layer too.", "The remaining notes are on the crystal's structure and ground state.", "r²SCAN+rVV10 puts Cu's and Ag's filled d levels too high, so such a compound's gap is typically 0.8 to 1.5 eV too narrow, and can close."], "caution": "Some of these results are doubtful; see the notes after them.", "values": {"exfoliation_energy_meV_per_Å2": 38.6, "exfoliation_energy_meV_per_atom": 179, "layer_band_gap_eV": 1.55, "layer_gap_is_direct": false, "layer_least_direct_gap_eV": 1.71, "layer_valence_top_at": "a point 0.8 of the way from Γ to X", "layer_conduction_bottom_at": "Γ", "layer_band_gap_hse06_eV": 2.81, "layer_band_gap_with_spin_orbit_eV": 1.54, "layer_ionisation_energy_eV": 5.6, "layer_electron_affinity_eV": 4.05, "layer_magnetic_order": "none", "layer_thickness_between_outermost_nuclei_Å": 1.52, "layer_strain_when_freed_percent": {"least": -2.3, "greatest": -0.9}, "layer_spacing_in_the_crystal_Å": 3.02, "shortest_contact_between_layers_Å": 2.7}, "structure": {"free_layer": {"layer_group_in_its_standard_setting": "pm2_1n", "cell": {"a": 6.659, "b": 12.15, "gamma": 90.0}, "columns": ["element", "x", "y", "height_Å"], "atoms": [["Ag", 0.5, 0.4973, -0.561], ["Ag", 0.0, 0.9973, 0.561], ["Hg", 0.25, 0.247, -0.038], ["Hg", 0.75, 0.247, -0.038], ["Hg", 0.25, 0.747, 0.038], ["Hg", 0.75, 0.747, 0.038], ["N", 0.5, 0.0025, -0.168], ["N", 0.0, 0.5025, 0.168], ["O", 0.5, 0.3165, -0.759], ["O", 0.0, 0.5762, -0.715], ["O", 0.5, 0.677, -0.656], ["O", 0.3371, 0.9656, -0.611], ["O", 0.6629, 0.9656, -0.611], ["O", 0.1629, 0.4656, 0.611], ["O", 0.8371, 0.4656, 0.611], ["O", 0.0, 0.177, 0.656], ["O", 0.5, 0.0762, 0.715], ["O", 0.0, 0.8165, 0.759]], "relaxed_in": "r²SCAN+rVV10"}, "bulk_crystal": {"cell": {"a": 6.039, "b": 6.719, "c": 12.431}, "sites": [["Ag", "4c", 0.2857, 0.25, 0.1505], ["Hg", "8d", 0.2055, 0.4992, 0.3971], ["N", "4c", 0.2941, 0.25, 0.6445], ["O", "4c", 0.1671, 0.25, 0.7235], ["O", "4c", 0.3305, 0.25, 0.3276], ["O", "4c", 0.395, 0.25, 0.9744], ["O", "8d", 0.1412, 0.5891, 0.1036]], "relaxed_in": "r²SCAN+rVV10", "starting_structure": "a measured one from the Crystallography Open Database"}}, "ground_state": {"method": "r²SCAN+rVV10", "program": "dft", "energy_above_hull_meV_per_atom": 0, "magnetic_order": "none"}, "notes_on_the_results": {"notes": ["Where the edges lie is less sure than the gap, since other valleys may come close.", "In HSE06, by the DFT code, at the same positions and without spin–orbit coupling, the layer's gap is 2.81 eV, indirect by 0.14 eV. The crystal's gap in HSE06 is 1.96 eV.", "In the DFT code's r²SCAN+rVV10, the layer's gap is 1.54 eV with spin–orbit coupling and 1.55 eV without.", "The shortest contact between the crystal's layers is Hg–O, which may be partly a chemical bond, unlike those in the van der Waals crystals of our tests."]}, "run_times": {"this_property": ["r²SCAN+rVV10 single point, 10 runs (36 atoms, 90 k-points): 17 to 38 s each on 16 vCPUs, summing to 4.2 min.", "r²SCAN+rVV10 single point, 3 runs (18 atoms, cell with vacuum): from 19 s (6 k-points) to 37 s (15 k-points) on 4 vCPUs (AMD EPYC), summing to 80 s.", "r²SCAN+rVV10 relaxation in a fixed cell, 5 runs (18 atoms, 15 k-points, cell with vacuum): from 20 s (4 steps) to 56 s (16 steps) on 16 vCPUs (AMD EPYC), summing to 3.0 min.", "r²SCAN+rVV10 single point with band energies, 6 runs (18 atoms, 8 k-points, cell with vacuum): from 16 s (bands at 15 k-points) to 28 s (bands at 20 k-points) on 16 vCPUs (AMD EPYC), summing to 2.2 min.", "HSE06 single point with band energies, 2 runs (bands at 1 k-point): 28 s (18 atoms, 4 k-points, cell with vacuum) and 36 s (36 atoms, 32 k-points) on 32 vCPUs (AMD EPYC).", "r²SCAN+rVV10+SOC single point with band energies (18 atoms, 6 k-points, bands at 13 k-points, cell with vacuum): 52 s on 16 vCPUs (AMD EPYC).", "Together these used 3.4 vCPU-hours."]}}